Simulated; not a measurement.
{"formula": "TiV2Se4", "space_group": "C2/m", "property": "orbital make-up of the electronic states", "method": {"name": "r²SCAN, with Löwdin's projections of the states", "program": "our DFT code", "known_error": "In our tests on 61 crystals, our DFT code and VASP agreed within 0.05 eV on a centre and 1 point on a share nine times in ten, but another choice of orbitals often changes a share by 10 to 60% of itself, and typically moves a centre by 0.1 eV, or by 0.3 for an early metal's d and 0.7 for a metal's p."}, "notes": ["Our DFT code projects the states on free atoms' orbitals, made orthogonal by Löwdin's method, and our own script averages over energy, so counts and shares are approximate.", "A shell's centre is the mean energy of the middle 80% of its filled states, over all its element's atoms, and its marks are the means around their 10% and 90% points. Its count includes its share of the bonds, so a formally empty shell has one too.", "Energies are from the valence-band top, and states are counted down to −17 eV. A shell may have gaps between its marks, so its centre is a mean and needn't be a level. Weight in a distant band can pull a mark far out, and the centre too.", "The shares of the highest filled and the lowest empty state are means over any states that are degenerate with them. Those within 0.3 eV can differ, since a flatter band nearby can outweigh that state.", "The rest of the states lies in shells that aren't named, such as most elements' outer s, or in no orbital, as between the atoms. Most metals' empty p shells aren't projected on, so their neighbours' counts and shares take in part of that weight.", "These states are calculated without spin–orbit coupling, which would split Se 4p.", "The remaining notes are on the crystal's structure and ground state.", "r²SCAN can choose the wrong magnetic order, or give one to a crystal that really has none."], "caution": "The crystal's structure or ground state is in some doubt; see the notes after the results.", "structure": {"cell": {"a": 13.368, "b": 3.697, "c": 6.417, "beta": 118.92}, "sites": [["Ti", "2a", 0, 0, 0], ["V", "4i", 0.2549, 0, 0.2817], ["Se", "4i", 0.117, 0, 0.4508], ["Se", "4i", 0.3694, 0, 0.0324]], "relaxed_in": "r²SCAN", "starting_structure": "a calculated one from the Alexandria database"}, "values": {"filled_shells": {"Ti 3d": {"electrons_per_atom": 2.7, "centre_eV": -2.83, "lower_mark_eV": null, "upper_mark_eV": -0.3}, "V 3d": {"electrons_per_atom": 3.8, "centre_eV": -1.44, "lower_mark_eV": -4.4, "upper_mark_eV": -0.2}, "Se 4p": {"electrons_per_atom": 4.7, "centre_eV": -3.53, "lower_mark_eV": -5.4, "upper_mark_eV": -1.8}}, "shares_within_0.3_eV_of_the_valence_band_top_percent": {"V 3d": 70, "Se 4p": 17, "Ti 3d": 11, "the rest": 2}, "shares_within_0.3_eV_of_the_conduction_band_bottom_percent": {"Ti 3d": 58, "V 3d": 25, "Se 4p": 13, "the rest": 4}, "shares_of_the_highest_filled_state_percent": {"V 3d": 71, "Se 4p": 21, "Ti 3d": 7, "the rest": 2}, "shares_of_the_lowest_empty_state_percent": {"Ti 3d": 69, "V 3d": 20, "Se 4p": 8, "the rest": 4}}, "ground_state": {"method": "r²SCAN", "program": "our DFT code", "energy_above_hull_meV_per_atom": 28, "magnetic_order": "antiferromagnetic"}, "notes_on_the_results": {"notes": ["Part of Ti 3d lies far down, among the s bands, which pull its lower mark down to −6.9 eV, so that isn't given as a value.", "The remaining notes are on the crystal's structure and ground state.", "Against the structure on which the magnetic orders were first compared, the lowest one's relaxation strains the crystal by up to 3.5% and shifts atoms by up to 0.12 Å.", "Calculated moments can open a gap as narrow as this crystal's in one that is really a metal, as r²SCAN's do in TaSe₂, though a real gap may also be wider."]}, "run_times": {"this_property": ["Our DFT code, r²SCAN single point with density of states (7 atoms, 700 k-points, 2,560-point k-mesh for the density of states, spin-polarised): 1.8 min on 16 vCPUs (AMD EPYC)."]}}